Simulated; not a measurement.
{"molecule": "GeH3Cl", "what": "The cross section and rate for the ionisation of chlorogermane by electrons, with its polarisability, in the gas", "formula": "H3ClGe", "about": "Each species is calculated as one molecule in vacuum, in its lowest form found. Molecules are chosen to fill series, and some have never been made.", "series": ["The ions of MH3Cl, in the gas", "The ions of GeClX3, in the gas", "The ions of GeH3X, in the gas", "The ions of GeHₙCl, in the gas", "The ions of GeH₄₋ₙClₙ, in the gas"], "method": {"structure": "The lowest form found of the neutral, a singlet, from starts that the learned potential OrbMol-v2 proposed. It was relaxed in ωB97X-D3(BJ), in PySCF.", "cross_section": "The binary-encounter-Bethe (BEB) model of Kim and Rudd (Phys. Rev. A 50, 3954), a formula with no fitted constant, on the binding and kinetic energies of Hartree–Fock orbitals from PySCF 2.15.1. Those are in def2-TZVP. The level with the largest share (95%) of the orbital that ωB97X-D3(BJ)'s ion lacks is moved to ωB97M-V's vertical ionisation energy, as is any that lies above that, and the others keep Hartree–Fock's energies, which are often too deep. The rates depend strongly on those levels, so they're rougher than the peak. It's the total over all the ions that a collision gives, but leaves out excitation followed by autoionisation. Orbitals of like energies are listed together. Atoms beyond Ne have that basis uncontracted, and SBKJC core potentials, after Huo and Kim (Chem. Phys. Lett. 319, 576). Ionisation from those cores is left out.", "on_G₀W₀'s_levels": "The same sum, on ωB97X-D3(BJ)'s orbitals in that basis, with their binding energies from PySCF's G₀W₀ (density-fitted, by analytic continuation), and with no level moved. Each estimates a band of the photoelectron spectrum, without spin–orbit coupling, though beyond about 20 eV a real band often breaks up into satellites. Levels that DFT puts deeper than 40 eV only keep DFT's energies, and are marked so. A level's make-up is Löwdin's, in the free atoms' orbitals.", "dipole_and_polarisability": "ωB97M-V without its VV10 term, in PySCF, with all electrons in x2c-TZVPPall and diffuse functions. The polarisability is the electronic part alone, from the dipole in small static fields."}, "checks_against_measurements": ["On 13 measured peak cross sections of main-group molecules (etchants, CO2 and halides of Si, Ga, Ge and Sn), BEB on Hartree–Fock's levels is off by a mean of 1.54 Å² (20.6%), and it misses the limits that were set beforehand (20% in values, 50% in their differences, and 85% of those with the right sign). Its mean signed error is -9.8%, and its largest is 3.71 Å². Its differences between related molecules are 38% off, and 10 of the 11 that are clearly not zero have the right sign. On those 13, BEB on G₀W₀'s levels is off by 22.7%, and misses the limits too. On 7 more (alcohols, oxides of nitrogen and C2H2), which are too few to judge, the two are off by 12.5% and 20.6%, or 16.1% and 19.5% with a rough value for SiMe4.", "The rates, and the cross sections away from the peak, aren't checked.", "On 240 measured photoelectron bands up to 20 eV, of 50 small closed-shell molecules with no metal (matched in order), G₀W₀ is off by a mean of 0.24 eV (1.6%) and at most 1.0 eV, which passes the limit of 3% that was set beforehand. On 58 measured first bands of closed shells, many with heavy atoms, G₀W₀ is off by a mean of 0.15 eV (1.3%) and at most 0.5 eV, which passes the limit of 3% that was set beforehand. Radicals' aren't checked.", "On 16 measured polarisabilities (of hydrides, halides, three metallocenes and OsO4), ωB97M-V is off by a mean of 0.31 Å³ (3.6%), which passes the limit of 6% that was set beforehand, as do its trends. It had no case like this one, so this counts as unchecked."], "vertical_ionisation_energy_eV": {"ωB97M-V": 11.29, "PBE0-D3(BJ)": 11.11, "r²SCAN-D4": 11.01, "B2GP-PLYP-D3(BJ)": 11.31, "CCSD(T)": 11.37}, "Hartree–Fock_orbitals_[binding_eV,kinetic_eV,electrons]": [[12.0, 21.7, 4, "moved to the ionisation energy"], [13.8, 20.8, 2], [14.1, 14.9, 4], [20.5, 10.7, 2], [29.4, 13.8, 2]], "BEB_cross_section_Å²": {"12 eV": 0.171, "15 eV": 1.13, "20 eV": 3.2, "30 eV": 5.84, "50 eV": 7.65, "70 eV": 7.81, "100 eV": 7.34, "200 eV": 5.5, "500 eV": 3.08, "1000 eV": 1.83}, "its_peak": {"eV": 64, "Å²": 7.84}, "BEB_rate_coefficient_for_Maxwellian_electrons_m³_per_s": {"kT = 2 eV": {"value": 1.6e-16, "with_the_methods'_highest_and_lowest_ionisation_energies": [1.5e-16, 1.8e-16]}, "kT = 3 eV": {"value": 1.5e-15, "with_the_methods'_highest_and_lowest_ionisation_energies": [1.5e-15, 1.7e-15]}, "kT = 5 eV": {"value": 1.1e-14, "with_the_methods'_highest_and_lowest_ionisation_energies": [1.1e-14, 1.1e-14]}, "kT = 10 eV": {"value": 5.8e-14, "with_the_methods'_highest_and_lowest_ionisation_energies": [5.7e-14, 6e-14]}}, "on_G₀W₀'s_levels": {"G₀W₀_levels_[binding_eV,kinetic_eV,electrons,make-up]": [[11.6, 22.2, 4, "78% Cl 3p"], [13.3, 20.9, 2, "68% Cl 3p"], [13.5, 14.7, 4, "40% H 1s, 37% Ge 4p"], [19.1, 10.9, 2, "47% Ge 4s, 34% H 1s"], [24.9, 13.7, 2, "83% Cl 3s"]], "BEB_cross_section_Å²": {"12 eV": 0.0975, "15 eV": 1.18, "20 eV": 3.33, "30 eV": 6.14, "50 eV": 8.01, "70 eV": 8.15, "100 eV": 7.64, "200 eV": 5.71, "500 eV": 3.18, "1000 eV": 1.89}, "its_peak": {"eV": 63, "Å²": 8.19}, "BEB_rate_coefficient_for_Maxwellian_electrons_m³_per_s": {"kT = 2 eV": 1.5e-16, "kT = 3 eV": 1.5e-15, "kT = 5 eV": 1.1e-14, "kT = 10 eV": 6e-14}, "agreement": "Its first level, at 11.56 eV, is 2% above ωB97M-V's vertical ionisation energy without its spin–orbit shift. Its peak is 4% above that on Hartree–Fock's levels, and its rate at kT = 3 eV is 1% above theirs."}, "in_ωB97M-V": {"dipole_moment_D": 2.04, "mean_polarisability_Å³": 6.94}, "atoms_in_ωB97X-D3(BJ)_Å": "Ge 0.000 0.000 0.000; H 0.330 -1.491 0.039; H -0.016 0.539 -1.430; H 0.931 0.810 0.901; Cl -1.993 0.231 0.780", "run_times": ["ωB97X-D3(BJ) relaxations of a neutral species, with its vibrations, and its single points in four functionals and with spin–orbit coupling, and its ions at that structure, its Hartree–Fock orbitals and its dipole in small fields, in PySCF (5 atoms): 75 s on 4 vCPUs (AMD EPYC).", "ωB97X-D3(BJ) single points of a neutral and its cation, with the neutral's Hartree–Fock orbitals and G0W0 levels, in PySCF (5 atoms): 21 s on 4 vCPUs (Intel Xeon)."]}